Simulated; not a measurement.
{"material": "amorphous B₀.₈Ta₀.₂O₁.₇ on GaN", "family": "amorphous insulators on GaN and silicon carbide", "design": {"channel": "GaN", "host": "B", "guest": "Ta", "share": 0.2, "nitrogen": 0}, "what": "one periodic stack of amorphous B₀.₈Ta₀.₂O₁.₇ and GaN(0001), with two interfaces", "formula": "Ga120Ta9B37H18N120O87", "method": "Quenched from the melt with the learned potential PET-MAD, and partly relaxed in r²SCAN with the channel's inner planes held. The barriers use this stack's line-up, HSE06 edges for the channel, and dielectric-dependent PBE0 edges for the vibrating glass. The channel is two mirrored halves, whose backs are capped with hydrogen and face each other across a gap.", "check_against_measurements": {"summary": "Barriers for holes were compared with 18 photoemission values from three groups, mostly of simple oxides on GaN. A change of insulator within one group's values was 0.63 eV off, against 1.03 eV for predicting no change, but among the metal oxides alone it was hardly better than predicting no change. Barriers for electrons failed the same check (1.6 eV off, no better than no change), and oxynitrides, the interface's own dipole and the other properties are unchecked.", "properties": {"barrier for holes": {"bar": "missed, with an error in a change of 0.63 eV, where 0.5 was allowed and predicting no change gives 1.03", "least_change_taken_as_resolved": "0.65 eV"}}, "failed": {"barrier for electrons": "an error in a change of 1.63 eV, against a bar of 0.50 and 1.60 for predicting no change"}}, "known_limit": "Against 12 measured cases on GaN and SiC, ten of this method's conduction edges were within about 0.8 eV, as often high as low. MgO's was about 3 eV too low, and that of an oxide of Al and Ti 1.5 eV too high. So a change in the barrier for electrons between insulators was no better than predicting none.", "caveats": ["By our own rule, a cell is partly crystallised if its cations' strongest Bragg peak is over half a perfect crystal's. Glassy ones have 0.15 to 0.4 of it, and some lie between.", "The hybrid's gaps of these glasses can miss those of real films by about 2 eV either way. Silica's is 9.9 eV against a measured 8.9 (Afanas'ev and Stesmans, 2000), and MgO's barriers on GaN are 2.3 eV for holes and 0.1 for electrons, against a measured 1.2 and 2.8 (Supardan and colleagues, 2019)."], "quench_ps": 13.8, "partly_crystallised": false, "strongest_bragg_peak_of_the_cations": 0.138, "barriers_ev": {"electrons": 1.509, "holes": 2.864}, "r2scan_gap_at_one_k_point_ev": 2.406, "largest_force_left_ev_angstrom": 0.745, "structure_from_learned_potential": {"lattice_angstrom": [[9.567, 5.524, 0.0], [-9.567, 5.524, 0.0], [0.0, 0.0, 47.13]], "sites_fractional": [["Ga", 0.0074, 0.499, 0.5963], ["Ga", 0.1661, 0.8282, 0.5934], ["Ga", 0.0017, 0.9982, 0.5959], ["Ga", 0.1747, 0.3306, 0.595], ["Ga", 0.3294, 0.6618, 0.5947], ["Ga", 0.3333, 0.1632, 0.5924], ["Ga", 0.5061, 0.5038, 0.5962], ["Ga", 0.6644, 0.839, 0.5945], ["Ga", 0.5098, 0.9923, 0.5939], ["Ga", 0.667, 0.3354, 0.5959], ["Ga", 0.8367, 0.6631, 0.5972], ["Ga", 0.8316, 0.1753, 0.5974], ["N", 0.1664, 0.6653, 0.58], ["N", 0.34, 0.9962, 0.5825], ["N", 0.1651, 0.1611, 0.5803], ["N", 0.3362, 0.499, 0.5814], ["N", 0.4948, 0.8232, 0.5795], ["N", 0.4973, 0.3337, 0.5812], ["N", 0.6737, 0.6729, 0.5828], ["N", 0.8363, 0.006, 0.5836], ["N", 0.6635, 0.167, 0.5815], ["N", 0.8393, 0.4975, 0.5818], ["N", 0.9987, 0.8309, 0.5816], ["N", 0.0057, 0.3303, 0.5826], ["Ga", 0.1663, 0.6659, 0.5398], ["Ga", 0.3344, 0.9991, 0.5403], ["Ga", 0.1657, 0.1661, 0.5397], ["Ga", 0.3338, 0.4999, 0.5405], ["Ga", 0.4988, 0.8314, 0.5392], ["Ga", 0.5001, 0.3342, 0.5402], ["Ga", 0.668, 0.6675, 0.541], ["Ga", 0.8345, 0.0017, 0.5412], ["Ga", 0.6666, 0.1675, 0.5403], ["Ga", 0.8349, 0.5, 0.5409], ["Ga", 0.9988, 0.8325, 0.5405], ["Ga", 0.0008, 0.333, 0.541], ["N", 0.0, 0.5, 0.5266], ["N", 0.1667, 0.8333, 0.5266], ["N", 0.0, 0.0, 0.5266], ["N", 0.1667, 0.3333, 0.5266], ["N", 0.3333, 0.6667, 0.5266], ["N", 0.3333, 0.1667, 0.5266], ["N", 0.5, 0.5, 0.5266], ["N", 0.6667, 0.8333, 0.5266], ["N", 0.5, 0.0, 0.5266], ["N", 0.6667, 0.3333, 0.5266], ["N", 0.8333, 0.6667, 0.5266], ["N", 0.8333, 0.1667, 0.5266], ["Ga", 0.0, 0.5, 0.4851], ["Ga", 0.1667, 0.8333, 0.4851], ["Ga", 0.0, 0.0, 0.4851], ["Ga", 0.1667, 0.3333, 0.4851], ["Ga", 0.3333, 0.6667, 0.4851], ["Ga", 0.3333, 0.1667, 0.4851], ["Ga", 0.5, 0.5, 0.4851], ["Ga", 0.6667, 0.8333, 0.4851], ["Ga", 0.5, 0.0, 0.4851], ["Ga", 0.6667, 0.3333, 0.4851], ["Ga", 0.8333, 0.6667, 0.4851], ["Ga", 0.8333, 0.1667, 0.4851], ["N", 0.1667, 0.6667, 0.4715], ["N", 0.3333, 1.0, 0.4715], ["N", 0.1667, 0.1667, 0.4715], ["N", 0.3333, 0.5, 0.4715], ["N", 0.5, 0.8333, 0.4715], ["N", 0.5, 0.3333, 0.4715], ["N", 0.6667, 0.6667, 0.4715], ["N", 0.8333, 1.0, 0.4715], ["N", 0.6667, 0.1667, 0.4715], ["N", 0.8333, 0.5, 0.4715], ["N", 0.0, 0.8333, 0.4715], ["N", 1.0, 0.3333, 0.4715], ["Ga", 0.1667, 0.6667, 0.43], ["Ga", 0.3333, 1.0, 0.43], ["Ga", 0.1667, 0.1667, 0.43], ["Ga", 0.3333, 0.5, 0.43], ["Ga", 0.5, 0.8333, 0.43], ["Ga", 0.5, 0.3333, 0.43], ["Ga", 0.6667, 0.6667, 0.43], ["Ga", 0.8333, 1.0, 0.43], ["Ga", 0.6667, 0.1667, 0.43], ["Ga", 0.8333, 0.5, 0.43], ["Ga", 0.0, 0.8333, 0.43], ["Ga", 1.0, 0.3333, 0.43], ["N", 0.0, 0.5, 0.4164], ["N", 0.1667, 0.8333, 0.4164], ["N", 0.0, 0.0, 0.4164], ["N", 0.1667, 0.3333, 0.4164], ["N", 0.3333, 0.6667, 0.4164], ["N", 0.3333, 0.1667, 0.4164], ["N", 0.5, 0.5, 0.4164], ["N", 0.6667, 0.8333, 0.4164], ["N", 0.5, 0.0, 0.4164], ["N", 0.6667, 0.3333, 0.4164], ["N", 0.8333, 0.6667, 0.4164], ["N", 0.8333, 0.1667, 0.4164], ["Ga", 0.0, 0.5, 0.3749], ["Ga", 0.1667, 0.8333, 0.3749], ["Ga", 0.0, 0.0, 0.3749], ["Ga", 0.1667, 0.3333, 0.3749], ["Ga", 0.3333, 0.6667, 0.3749], ["Ga", 0.3333, 0.1667, 0.3749], ["Ga", 0.5, 0.5, 0.3749], ["Ga", 0.6667, 0.8333, 0.3749], ["Ga", 0.5, 0.0, 0.3749], ["Ga", 0.6667, 0.3333, 0.3749], ["Ga", 0.8333, 0.6667, 0.3749], ["Ga", 0.8333, 0.1667, 0.3749], ["N", 0.1667, 0.6667, 0.3613], ["N", 0.3333, 1.0, 0.3613], ["N", 0.1667, 0.1667, 0.3613], ["N", 0.3333, 0.5, 0.3613], ["N", 0.5, 0.8333, 0.3613], ["N", 0.5, 0.3333, 0.3613], ["N", 0.6667, 0.6667, 0.3613], ["N", 0.8333, 1.0, 0.3613], ["N", 0.6667, 0.1667, 0.3613], ["N", 0.8333, 0.5, 0.3613], ["N", 0.0, 0.8333, 0.3613], ["N", 1.0, 0.3333, 0.3613], ["H", 0.3333, 1.0, 0.3397], ["H", 0.1667, 0.1667, 0.3397], ["H", 0.3333, 0.5, 0.3397], ["H", 0.5, 0.8333, 0.3397], ["H", 0.6667, 0.6667, 0.3397], ["H", 0.6667, 0.1667, 0.3397], ["H", 0.8333, 0.5, 0.3397], ["H", 0.0, 0.8333, 0.3397], ["H", 1.0, 0.3333, 0.3397], ["Ga", 0.9979, 0.497, 0.0016], ["Ga", 0.1681, 0.8372, 0.0004], ["Ga", 0.9976, 0.9984, 0.0004], ["Ga", 0.1696, 0.3316, 0.0021], ["Ga", 0.3273, 0.6639, 0.0011], ["Ga", 0.3313, 0.1619, 0.0004], ["Ga", 0.4996, 0.4968, 0.0001], ["Ga", 0.6638, 0.8315, 0.0008], ["Ga", 0.4988, 0.0012, 0.0011], ["Ga", 0.6603, 0.3352, 0.9985], ["Ga", 0.8354, 0.6714, 0.999], ["Ga", 0.8315, 0.1709, 0.0005], ["N", 0.1615, 0.6668, 0.014], ["N", 0.3349, 0.9987, 0.0152], ["N", 0.164, 0.1627, 0.0138], ["N", 0.3354, 0.501, 0.0143], ["N", 0.4961, 0.8311, 0.0136], ["N", 0.4943, 0.3291, 0.0145], ["N", 0.667, 0.667, 0.0134], ["N", 0.8299, 0.0017, 0.0132], ["N", 0.6646, 0.1705, 0.0134], ["N", 0.8315, 0.5016, 0.0124], ["N", 0.0003, 0.8342, 0.0143], ["N", 0.0016, 0.3318, 0.0149], ["Ga", 0.166, 0.6672, 0.0552], ["Ga", 0.3336, 0.9999, 0.0556], ["Ga", 0.1666, 0.1657, 0.0551], ["Ga", 0.3344, 0.5004, 0.0553], ["Ga", 0.4994, 0.8331, 0.055], ["Ga", 0.4993, 0.3324, 0.055], ["Ga", 0.6669, 0.6665, 0.0547], ["Ga", 0.8332, 0.0005, 0.0548], ["Ga", 0.6663, 0.1677, 0.0548], ["Ga", 0.8326, 0.5003, 0.0544], ["Ga", 0.0002, 0.8332, 0.0551], ["Ga", 0.0002, 0.3329, 0.0556], ["N", 0.0, 0.5, 0.0687], ["N", 0.1667, 0.8333, 0.0687], ["N", 0.0, 0.0, 0.0687], ["N", 0.1667, 0.3333, 0.0687], ["N", 0.3333, 0.6667, 0.0687], ["N", 0.3333, 0.1667, 0.0687], ["N", 0.5, 0.5, 0.0687], ["N", 0.6667, 0.8333, 0.0687], ["N", 0.5, 0.0, 0.0687], ["N", 0.6667, 0.3333, 0.0687], ["N", 0.8333, 0.6667, 0.0687], ["N", 0.8333, 0.1667, 0.0687], ["Ga", 0.0, 0.5, 0.1102], ["Ga", 0.1667, 0.8333, 0.1102], ["Ga", 0.0, 0.0, 0.1102], ["Ga", 0.1667, 0.3333, 0.1102], ["Ga", 0.3333, 0.6667, 0.1102], ["Ga", 0.3333, 0.1667, 0.1102], ["Ga", 0.5, 0.5, 0.1102], ["Ga", 0.6667, 0.8333, 0.1102], ["Ga", 0.5, 0.0, 0.1102], ["Ga", 0.6667, 0.3333, 0.1102], ["Ga", 0.8333, 0.6667, 0.1102], ["Ga", 0.8333, 0.1667, 0.1102], ["N", 0.1667, 0.6667, 0.1238], ["N", 0.3333, 1.0, 0.1238], ["N", 0.1667, 0.1667, 0.1238], ["N", 0.3333, 0.5, 0.1238], ["N", 0.5, 0.8333, 0.1238], ["N", 0.5, 0.3333, 0.1238], ["N", 0.6667, 0.6667, 0.1238], ["N", 0.8333, 1.0, 0.1238], ["N", 0.6667, 0.1667, 0.1238], ["N", 0.8333, 0.5, 0.1238], ["N", 0.0, 0.8333, 0.1238], ["N", 1.0, 0.3333, 0.1238], ["Ga", 0.1667, 0.6667, 0.1653], ["Ga", 0.3333, 1.0, 0.1653], ["Ga", 0.1667, 0.1667, 0.1653], ["Ga", 0.3333, 0.5, 0.1653], ["Ga", 0.5, 0.8333, 0.1653], ["Ga", 0.5, 0.3333, 0.1653], ["Ga", 0.6667, 0.6667, 0.1653], ["Ga", 0.8333, 1.0, 0.1653], ["Ga", 0.6667, 0.1667, 0.1653], ["Ga", 0.8333, 0.5, 0.1653], ["Ga", 0.0, 0.8333, 0.1653], ["Ga", 1.0, 0.3333, 0.1653], ["N", 0.0, 0.5, 0.1789], ["N", 0.1667, 0.8333, 0.1789], ["N", 0.0, 0.0, 0.1789], ["N", 0.1667, 0.3333, 0.1789], ["N", 0.3333, 0.6667, 0.1789], ["N", 0.3333, 0.1667, 0.1789], ["N", 0.5, 0.5, 0.1789], ["N", 0.6667, 0.8333, 0.1789], ["N", 0.5, 0.0, 0.1789], ["N", 0.6667, 0.3333, 0.1789], ["N", 0.8333, 0.6667, 0.1789], ["N", 0.8333, 0.1667, 0.1789], ["Ga", 0.0, 0.5, 0.2204], ["Ga", 0.1667, 0.8333, 0.2204], ["Ga", 0.0, 0.0, 0.2204], ["Ga", 0.1667, 0.3333, 0.2204], ["Ga", 0.3333, 0.6667, 0.2204], ["Ga", 0.3333, 0.1667, 0.2204], ["Ga", 0.5, 0.5, 0.2204], ["Ga", 0.6667, 0.8333, 0.2204], ["Ga", 0.5, 0.0, 0.2204], ["Ga", 0.6667, 0.3333, 0.2204], ["Ga", 0.8333, 0.6667, 0.2204], ["Ga", 0.8333, 0.1667, 0.2204], ["N", 0.1667, 0.6667, 0.234], ["N", 0.3333, 1.0, 0.234], ["N", 0.1667, 0.1667, 0.234], ["N", 0.3333, 0.5, 0.234], ["N", 0.5, 0.8333, 0.234], ["N", 0.5, 0.3333, 0.234], ["N", 0.6667, 0.6667, 0.234], ["N", 0.8333, 1.0, 0.234], ["N", 0.6667, 0.1667, 0.234], ["N", 0.8333, 0.5, 0.234], ["N", 0.0, 0.8333, 0.234], ["N", 1.0, 0.3333, 0.234], ["H", 0.3333, 1.0, 0.2556], ["H", 0.1667, 0.1667, 0.2556], ["H", 0.3333, 0.5, 0.2556], ["H", 0.5, 0.8333, 0.2556], ["H", 0.6667, 0.6667, 0.2556], ["H", 0.6667, 0.1667, 0.2556], ["H", 0.8333, 0.5, 0.2556], ["H", 0.0, 0.8333, 0.2556], ["H", 1.0, 0.3333, 0.2556], ["O", 0.8993, 0.2643, 0.839], ["O", 0.291, 0.5429, 0.9096], ["O", 0.4233, 0.9752, 0.7801], ["O", 0.8972, 0.859, 0.918], ["O", 0.5681, 0.8461, 0.8121], ["O", 0.7157, 0.4486, 0.7619], ["O", 0.859, 0.3138, 0.7416], ["B", 0.6, 0.9662, 0.6507], ["B", 0.9039, 0.3811, 0.767], ["O", 0.3019, 0.7711, 0.8199], ["B", 0.9906, 0.9972, 0.9043], ["O", 0.6648, 0.1152, 0.8221], ["B", 0.3302, 0.6766, 0.9011], ["O", 0.2489, 0.6973, 0.8824], ["O", 0.6424, 0.4056, 0.6294], ["O", 0.318, 0.6814, 0.6329], ["B", 0.2706, 0.9986, 0.9505], ["O", 0.3046, 0.5387, 0.8507], ["O", 0.0408, 0.6725, 0.8498], ["Ta", 0.1931, 0.6315, 0.8442], ["B", 0.3229, 0.9646, 0.7616], ["B", 0.0481, 0.1527, 0.769], ["B", 0.1898, 0.612, 0.6456], ["B", 0.4784, 0.1291, 0.7248], ["O", 0.0702, 0.5151, 0.6328], ["O", 0.022, 0.9926, 0.6348], ["O", 0.4416, 0.9661, 0.8573], ["Ta", 0.957, 0.2809, 0.7122], ["O", 0.376, 0.0831, 0.8275], ["O", 0.5299, 0.4544, 0.7404], ["O", 0.8168, 0.4356, 0.6622], ["O", 0.1799, 0.8885, 0.7685], ["O", 0.6312, 0.9542, 0.6232], ["O", 0.1858, 0.6401, 0.6742], ["B", 0.5843, 0.7347, 0.8051], ["Ta", 0.1733, 0.4679, 0.9418], ["B", 0.5817, 0.5152, 0.9027], ["B", 0.9287, 0.8796, 0.7012], ["B", 0.2732, 0.3094, 0.7913], ["O", 0.1576, 0.2803, 0.7752], ["O", 0.729, 0.0316, 0.9124], ["O", 0.1269, 0.0499, 0.9063], ["Ta", 0.1483, 0.9573, 0.656], ["O", 0.3017, 0.9984, 0.9213], ["O", 0.7556, 0.8984, 0.7559], ["B", 0.8496, 0.5523, 0.7591], ["B", 0.8027, 0.7457, 0.8997], ["O", 0.5108, 0.4808, 0.9622], ["B", 0.4004, 0.6421, 0.7275], ["O", 0.5535, 0.4056, 0.919], ["O", 0.5128, 0.9953, 0.9615], ["O", 0.311, 0.681, 0.7167], ["O", 0.8663, 0.264, 0.6784], ["B", 0.7672, 0.495, 0.6426], ["Ta", 0.4369, 0.4896, 0.8413], ["B", 0.5964, 0.3823, 0.7462], ["O", 0.3499, 0.5051, 0.7346], ["O", 0.9035, 0.3074, 0.79], ["O", 0.1895, 0.3386, 0.9627], ["O", 0.8545, 0.7174, 0.9607], ["Ta", 0.8801, 0.6752, 0.8394], ["O", 0.6463, 0.3617, 0.9608], ["O", 0.3135, 0.9958, 0.677], ["O", 0.538, 0.749, 0.7319], ["B", 0.8564, 0.9983, 0.7372], ["O", 0.5503, 0.247, 0.7402], ["B", 0.2546, 0.2297, 0.6442], ["O", 0.0928, 0.2302, 0.7029], ["O", 0.9706, 0.973, 0.9617], ["O", 0.2306, 0.1865, 0.6726], ["B", 0.2181, 0.2445, 0.6977], ["O", 0.8057, 0.0363, 0.7122], ["B", 0.7509, 0.9371, 0.6903], ["O", 0.7469, 0.0603, 0.8634], ["B", 0.8049, 0.0533, 0.8882], ["B", 0.8348, 0.3256, 0.6555], ["B", 0.1975, 0.5955, 0.6997], ["O", 0.9503, 0.1372, 0.7492], ["O", 0.0298, 0.8672, 0.6883], ["O", 0.9894, 0.3345, 0.924], ["O", 0.517, 0.5086, 0.8778], ["O", 0.4472, 0.7871, 0.9127], ["O", 0.3213, 0.1257, 0.9627], ["B", 0.5713, 0.4152, 0.9488], ["B", 0.4015, 0.4185, 0.7296], ["O", 0.8126, 0.2658, 0.6295], ["Ta", 0.5828, 0.9175, 0.937], ["O", 0.8452, 0.7571, 0.8723], ["O", 0.5193, 0.5884, 0.6314], ["O", 0.6871, 0.6479, 0.9116], ["O", 0.2794, 0.6289, 0.9634], ["B", 0.9074, 0.8456, 0.9504], ["O", 0.3053, 0.2037, 0.7961], ["O", 0.0706, 0.4786, 0.8211], ["O", 0.5317, 0.1132, 0.7], ["O", 0.1921, 0.8703, 0.9624], ["O", 0.3552, 0.0219, 0.7356], ["O", 0.9496, 0.5231, 0.7684], ["O", 0.9246, 0.7727, 0.8034], ["O", 0.8079, 0.8525, 0.6877], ["O", 0.6507, 0.9278, 0.6731], ["B", 0.3607, 0.1991, 0.8216], ["O", 0.3257, 0.2913, 0.7166], ["O", 0.0301, 0.033, 0.7812], ["O", 0.9973, 0.4535, 0.9629], ["O", 0.7506, 0.5023, 0.8355], ["O", 0.1557, 0.8317, 0.6324], ["O", 0.6483, 0.8345, 0.9611], ["O", 0.3977, 0.2971, 0.8419], ["B", 0.6257, 0.782, 0.7543], ["O", 0.2744, 0.0383, 0.8728], ["B", 0.2376, 0.0272, 0.9009], ["B", 0.4547, 0.5569, 0.6553], ["B", 0.4497, 0.0393, 0.6773], ["Ta", 0.4839, 0.9561, 0.8168], ["O", 0.5107, 0.017, 0.6537], ["O", 0.8271, 0.2014, 0.9621], ["B", 0.7711, 0.1474, 0.8409], ["Ta", 0.9991, 0.857, 0.7681], ["O", 0.8874, 0.683, 0.749], ["O", 0.2298, 0.3241, 0.6325], ["O", 0.9505, 0.9331, 0.7294], ["O", 0.0914, 0.4688, 0.7105], ["O", 0.4041, 0.5276, 0.6794], ["O", 0.8425, 0.6325, 0.6355], ["O", 0.3508, 0.435, 0.8033], ["B", 0.366, 0.0306, 0.8555], ["B", 0.9205, 0.3188, 0.949], ["O", 0.2986, 0.1441, 0.6315], ["B", 0.9563, 0.3522, 0.8165], ["O", 0.9298, 0.0548, 0.8891], ["O", 0.5862, 0.6979, 0.778], ["O", 0.5935, 0.655, 0.8266]]}, "structure_after_r2scan": {"lattice_angstrom": [[9.567, 5.524, 0.0], [-9.567, 5.524, 0.0], [0.0, 0.0, 47.13]], "sites_fractional": [["Ga", 0.0092, 0.5012, 0.5962], ["Ga", 0.1662, 0.8297, 0.5933], ["Ga", 0.0024, 0.9997, 0.5955], ["Ga", 0.1768, 0.3322, 0.595], ["Ga", 0.3307, 0.6637, 0.5947], ["Ga", 0.334, 0.1638, 0.5923], ["Ga", 0.5065, 0.5045, 0.5958], ["Ga", 0.6656, 0.8428, 0.5945], ["Ga", 0.5101, 0.9947, 0.5942], ["Ga", 0.6673, 0.337, 0.5955], ["Ga", 0.8365, 0.6648, 0.5967], ["Ga", 0.8338, 0.1791, 0.5975], ["N", 0.1681, 0.6674, 0.5802], ["N", 0.3402, 0.9973, 0.5825], ["N", 0.1662, 0.1626, 0.5803], ["N", 0.338, 0.5011, 0.5815], ["N", 0.496, 0.8262, 0.5797], ["N", 0.4978, 0.3345, 0.5811], ["N", 0.6729, 0.6747, 0.5829], ["N", 0.8371, 0.0085, 0.5838], ["N", 0.665, 0.1687, 0.5817], ["N", 0.8401, 0.4991, 0.5818], ["N", 0.9992, 0.8322, 0.5815], ["N", 0.008, 0.3329, 0.5827], ["Ga", 0.1665, 0.6662, 0.5397], ["Ga", 0.3346, 0.9993, 0.5403], ["Ga", 0.1659, 0.1664, 0.5397], ["Ga", 0.334, 0.5002, 0.5404], ["Ga", 0.4988, 0.8317, 0.5392], ["Ga", 0.5, 0.3342, 0.54], ["Ga", 0.6679, 0.6679, 0.5409], ["Ga", 0.8346, 0.0021, 0.5411], ["Ga", 0.6668, 0.1676, 0.5403], ["Ga", 0.8351, 0.5002, 0.5408], ["Ga", 0.9991, 0.8328, 0.5404], ["Ga", 0.0013, 0.3334, 0.541], ["N", 0.0, 0.5, 0.5266], ["N", 0.1667, 0.8333, 0.5266], ["N", 0.0, 0.0, 0.5266], ["N", 0.1667, 0.3333, 0.5266], ["N", 0.3333, 0.6667, 0.5266], ["N", 0.3333, 0.1667, 0.5266], ["N", 0.5, 0.5, 0.5266], ["N", 0.6667, 0.8333, 0.5266], ["N", 0.5, 0.0, 0.5266], ["N", 0.6667, 0.3333, 0.5266], ["N", 0.8333, 0.6667, 0.5266], ["N", 0.8333, 0.1667, 0.5266], ["Ga", 0.0, 0.5, 0.4851], ["Ga", 0.1667, 0.8333, 0.4851], ["Ga", 0.0, 0.0, 0.4851], ["Ga", 0.1667, 0.3333, 0.4851], ["Ga", 0.3333, 0.6667, 0.4851], ["Ga", 0.3333, 0.1667, 0.4851], ["Ga", 0.5, 0.5, 0.4851], ["Ga", 0.6667, 0.8333, 0.4851], ["Ga", 0.5, 0.0, 0.4851], ["Ga", 0.6667, 0.3333, 0.4851], ["Ga", 0.8333, 0.6667, 0.4851], ["Ga", 0.8333, 0.1667, 0.4851], ["N", 0.1667, 0.6667, 0.4715], ["N", 0.3333, 1.0, 0.4715], ["N", 0.1667, 0.1667, 0.4715], ["N", 0.3333, 0.5, 0.4715], ["N", 0.5, 0.8333, 0.4715], ["N", 0.5, 0.3333, 0.4715], ["N", 0.6667, 0.6667, 0.4715], ["N", 0.8333, 1.0, 0.4715], ["N", 0.6667, 0.1667, 0.4715], ["N", 0.8333, 0.5, 0.4715], ["N", 0.0, 0.8333, 0.4715], ["N", 1.0, 0.3333, 0.4715], ["Ga", 0.1667, 0.6667, 0.43], ["Ga", 0.3333, 1.0, 0.43], ["Ga", 0.1667, 0.1667, 0.43], ["Ga", 0.3333, 0.5, 0.43], ["Ga", 0.5, 0.8333, 0.43], ["Ga", 0.5, 0.3333, 0.43], ["Ga", 0.6667, 0.6667, 0.43], ["Ga", 0.8333, 1.0, 0.43], ["Ga", 0.6667, 0.1667, 0.43], ["Ga", 0.8333, 0.5, 0.43], ["Ga", 0.0, 0.8333, 0.43], ["Ga", 1.0, 0.3333, 0.43], ["N", 0.0, 0.5, 0.4164], ["N", 0.1667, 0.8333, 0.4164], ["N", 0.0, 0.0, 0.4164], ["N", 0.1667, 0.3333, 0.4164], ["N", 0.3333, 0.6667, 0.4164], ["N", 0.3333, 0.1667, 0.4164], ["N", 0.5, 0.5, 0.4164], ["N", 0.6667, 0.8333, 0.4164], ["N", 0.5, 0.0, 0.4164], ["N", 0.6667, 0.3333, 0.4164], ["N", 0.8333, 0.6667, 0.4164], ["N", 0.8333, 0.1667, 0.4164], ["Ga", 0.0, 0.5, 0.3749], ["Ga", 0.1667, 0.8333, 0.3749], ["Ga", 0.0, 0.0, 0.3749], ["Ga", 0.1667, 0.3333, 0.3749], ["Ga", 0.3333, 0.6667, 0.3749], ["Ga", 0.3333, 0.1667, 0.3749], ["Ga", 0.5, 0.5, 0.3749], ["Ga", 0.6667, 0.8333, 0.3749], ["Ga", 0.5, 0.0, 0.3749], ["Ga", 0.6667, 0.3333, 0.3749], ["Ga", 0.8333, 0.6667, 0.3749], ["Ga", 0.8333, 0.1667, 0.3749], ["N", 0.1667, 0.6667, 0.3613], ["N", 0.3333, 1.0, 0.3613], ["N", 0.1667, 0.1667, 0.3613], ["N", 0.3333, 0.5, 0.3613], ["N", 0.5, 0.8333, 0.3613], ["N", 0.5, 0.3333, 0.3613], ["N", 0.6667, 0.6667, 0.3613], ["N", 0.8333, 1.0, 0.3613], ["N", 0.6667, 0.1667, 0.3613], ["N", 0.8333, 0.5, 0.3613], ["N", 0.0, 0.8333, 0.3613], ["N", 1.0, 0.3333, 0.3613], ["H", 0.3333, 1.0, 0.3397], ["H", 0.1667, 0.1667, 0.3397], ["H", 0.3333, 0.5, 0.3397], ["H", 0.5, 0.8333, 0.3397], ["H", 0.6667, 0.6667, 0.3397], ["H", 0.6667, 0.1667, 0.3397], ["H", 0.8333, 0.5, 0.3397], ["H", 0.0, 0.8333, 0.3397], ["H", 1.0, 0.3333, 0.3397], ["Ga", 0.998, 0.498, 0.0017], ["Ga", 0.1679, 0.8383, 0.0001], ["Ga", 0.9967, 0.999, 0.0004], ["Ga", 0.1697, 0.3321, 0.0022], ["Ga", 0.3272, 0.6639, 0.001], ["Ga", 0.3311, 0.1623, 0.0003], ["Ga", 0.4998, 0.4972, 0.9999], ["Ga", 0.6627, 0.8314, 0.0007], ["Ga", 0.4984, 0.001, 0.0012], ["Ga", 0.66, 0.3353, 0.9982], ["Ga", 0.8356, 0.6723, 0.999], ["Ga", 0.8315, 0.1721, 0.0005], ["N", 0.1621, 0.6678, 0.0137], ["N", 0.3346, 0.999, 0.0151], ["N", 0.1638, 0.1631, 0.0137], ["N", 0.3355, 0.5014, 0.0141], ["N", 0.4958, 0.8312, 0.0135], ["N", 0.4945, 0.3296, 0.0144], ["N", 0.6669, 0.6673, 0.0132], ["N", 0.829, 0.002, 0.0129], ["N", 0.664, 0.1705, 0.0133], ["N", 0.8312, 0.5017, 0.0122], ["N", 0.0005, 0.8352, 0.0142], ["N", 0.002, 0.3329, 0.0147], ["Ga", 0.1661, 0.6675, 0.0551], ["Ga", 0.3335, 1.0, 0.0556], ["Ga", 0.1666, 0.1658, 0.0552], ["Ga", 0.3344, 0.5005, 0.0553], ["Ga", 0.4994, 0.8331, 0.0551], ["Ga", 0.4993, 0.3325, 0.055], ["Ga", 0.6669, 0.6665, 0.0548], ["Ga", 0.833, 0.0005, 0.0548], ["Ga", 0.666, 0.1678, 0.0548], ["Ga", 0.8323, 0.5003, 0.0544], ["Ga", 0.0002, 0.8333, 0.0551], ["Ga", 0.0003, 0.333, 0.0557], ["N", 0.0, 0.5, 0.0687], ["N", 0.1667, 0.8333, 0.0687], ["N", 0.0, 0.0, 0.0687], ["N", 0.1667, 0.3333, 0.0687], ["N", 0.3333, 0.6667, 0.0687], ["N", 0.3333, 0.1667, 0.0687], ["N", 0.5, 0.5, 0.0687], ["N", 0.6667, 0.8333, 0.0687], ["N", 0.5, 0.0, 0.0687], ["N", 0.6667, 0.3333, 0.0687], ["N", 0.8333, 0.6667, 0.0687], ["N", 0.8333, 0.1667, 0.0687], ["Ga", 0.0, 0.5, 0.1102], ["Ga", 0.1667, 0.8333, 0.1102], ["Ga", 0.0, 0.0, 0.1102], ["Ga", 0.1667, 0.3333, 0.1102], ["Ga", 0.3333, 0.6667, 0.1102], ["Ga", 0.3333, 0.1667, 0.1102], ["Ga", 0.5, 0.5, 0.1102], ["Ga", 0.6667, 0.8333, 0.1102], ["Ga", 0.5, 0.0, 0.1102], ["Ga", 0.6667, 0.3333, 0.1102], ["Ga", 0.8333, 0.6667, 0.1102], ["Ga", 0.8333, 0.1667, 0.1102], ["N", 0.1667, 0.6667, 0.1238], ["N", 0.3333, 1.0, 0.1238], ["N", 0.1667, 0.1667, 0.1238], ["N", 0.3333, 0.5, 0.1238], ["N", 0.5, 0.8333, 0.1238], ["N", 0.5, 0.3333, 0.1238], ["N", 0.6667, 0.6667, 0.1238], ["N", 0.8333, 1.0, 0.1238], ["N", 0.6667, 0.1667, 0.1238], ["N", 0.8333, 0.5, 0.1238], ["N", 0.0, 0.8333, 0.1238], ["N", 1.0, 0.3333, 0.1238], ["Ga", 0.1667, 0.6667, 0.1653], ["Ga", 0.3333, 1.0, 0.1653], ["Ga", 0.1667, 0.1667, 0.1653], ["Ga", 0.3333, 0.5, 0.1653], ["Ga", 0.5, 0.8333, 0.1653], ["Ga", 0.5, 0.3333, 0.1653], ["Ga", 0.6667, 0.6667, 0.1653], ["Ga", 0.8333, 1.0, 0.1653], ["Ga", 0.6667, 0.1667, 0.1653], ["Ga", 0.8333, 0.5, 0.1653], ["Ga", 0.0, 0.8333, 0.1653], ["Ga", 1.0, 0.3333, 0.1653], ["N", 0.0, 0.5, 0.1789], ["N", 0.1667, 0.8333, 0.1789], ["N", 0.0, 0.0, 0.1789], ["N", 0.1667, 0.3333, 0.1789], ["N", 0.3333, 0.6667, 0.1789], ["N", 0.3333, 0.1667, 0.1789], ["N", 0.5, 0.5, 0.1789], ["N", 0.6667, 0.8333, 0.1789], ["N", 0.5, 0.0, 0.1789], ["N", 0.6667, 0.3333, 0.1789], ["N", 0.8333, 0.6667, 0.1789], ["N", 0.8333, 0.1667, 0.1789], ["Ga", 0.0, 0.5, 0.2204], ["Ga", 0.1667, 0.8333, 0.2204], ["Ga", 0.0, 0.0, 0.2204], ["Ga", 0.1667, 0.3333, 0.2204], ["Ga", 0.3333, 0.6667, 0.2204], ["Ga", 0.3333, 0.1667, 0.2204], ["Ga", 0.5, 0.5, 0.2204], ["Ga", 0.6667, 0.8333, 0.2204], ["Ga", 0.5, 0.0, 0.2204], ["Ga", 0.6667, 0.3333, 0.2204], ["Ga", 0.8333, 0.6667, 0.2204], ["Ga", 0.8333, 0.1667, 0.2204], ["N", 0.1667, 0.6667, 0.234], ["N", 0.3333, 1.0, 0.234], ["N", 0.1667, 0.1667, 0.234], ["N", 0.3333, 0.5, 0.234], ["N", 0.5, 0.8333, 0.234], ["N", 0.5, 0.3333, 0.234], ["N", 0.6667, 0.6667, 0.234], ["N", 0.8333, 1.0, 0.234], ["N", 0.6667, 0.1667, 0.234], ["N", 0.8333, 0.5, 0.234], ["N", 0.0, 0.8333, 0.234], ["N", 1.0, 0.3333, 0.234], ["H", 0.3333, 1.0, 0.2556], ["H", 0.1667, 0.1667, 0.2556], ["H", 0.3333, 0.5, 0.2556], ["H", 0.5, 0.8333, 0.2556], ["H", 0.6667, 0.6667, 0.2556], ["H", 0.6667, 0.1667, 0.2556], ["H", 0.8333, 0.5, 0.2556], ["H", 0.0, 0.8333, 0.2556], ["H", 1.0, 0.3333, 0.2556], ["O", 0.89, 0.2767, 0.8395], ["O", 0.2825, 0.5382, 0.9082], ["O", 0.4263, 0.9905, 0.7797], ["O", 0.8969, 0.8602, 0.9178], ["O", 0.5675, 0.8564, 0.8122], ["O", 0.7268, 0.4779, 0.7479], ["O", 0.8701, 0.3391, 0.7413], ["B", 0.6062, 0.9845, 0.6515], ["B", 0.897, 0.4043, 0.767], ["O", 0.3007, 0.7754, 0.8181], ["B", 0.9842, 0.9995, 0.9047], ["O", 0.6562, 0.1226, 0.8237], ["B", 0.3224, 0.6716, 0.8996], ["O", 0.2397, 0.6923, 0.881], ["O", 0.643, 0.4037, 0.6295], ["O", 0.3202, 0.6749, 0.6333], ["B", 0.2678, 0.0012, 0.9502], ["O", 0.3146, 0.5516, 0.8476], ["O", 0.0377, 0.6755, 0.8458], ["Ta", 0.1914, 0.6346, 0.8424], ["B", 0.3273, 0.9842, 0.7613], ["B", 0.073, 0.1847, 0.7689], ["B", 0.1919, 0.6121, 0.646], ["B", 0.4729, 0.1573, 0.7235], ["O", 0.0695, 0.5211, 0.6331], ["O", 0.0243, 0.9942, 0.6344], ["O", 0.4275, 0.9675, 0.8568], ["Ta", 0.9719, 0.3035, 0.7132], ["O", 0.3706, 0.0911, 0.8269], ["O", 0.5742, 0.5012, 0.7162], ["O", 0.8215, 0.4438, 0.6618], ["O", 0.1849, 0.9073, 0.7684], ["O", 0.6294, 0.9572, 0.6244], ["O", 0.1896, 0.6398, 0.6748], ["B", 0.5973, 0.7533, 0.8057], ["Ta", 0.1739, 0.469, 0.9418], ["B", 0.5836, 0.5161, 0.9024], ["B", 0.938, 0.904, 0.702], ["B", 0.3027, 0.3373, 0.7888], ["O", 0.1839, 0.3126, 0.7743], ["O", 0.7193, 0.0282, 0.9137], ["O", 0.1211, 0.0569, 0.9062], ["Ta", 0.1467, 0.9562, 0.656], ["O", 0.2948, 0.002, 0.9206], ["O", 0.7821, 0.9288, 0.7583], ["B", 0.8565, 0.5825, 0.7529], ["B", 0.8063, 0.746, 0.8995], ["O", 0.5089, 0.4806, 0.9618], ["B", 0.4279, 0.6852, 0.7284], ["O", 0.5491, 0.4042, 0.9186], ["O", 0.5045, 0.9891, 0.9613], ["O", 0.3312, 0.7109, 0.7159], ["O", 0.8893, 0.2905, 0.6789], ["B", 0.7666, 0.4979, 0.6423], ["Ta", 0.4501, 0.505, 0.8403], ["B", 0.6071, 0.4217, 0.7322], ["O", 0.4025, 0.5542, 0.7324], ["O", 0.8817, 0.3281, 0.7908], ["O", 0.1883, 0.3388, 0.9625], ["O", 0.8552, 0.7183, 0.9605], ["Ta", 0.8775, 0.6839, 0.8375], ["O", 0.6434, 0.36, 0.9603], ["O", 0.3132, 0.9978, 0.6769], ["O", 0.5567, 0.8023, 0.7356], ["B", 0.8763, 0.0295, 0.7383], ["O", 0.525, 0.2808, 0.7366], ["B", 0.2543, 0.2285, 0.644], ["O", 0.0916, 0.2352, 0.7015], ["O", 0.9694, 0.9743, 0.9616], ["O", 0.2302, 0.1882, 0.6724], ["B", 0.2198, 0.2565, 0.6963], ["O", 0.8154, 0.0629, 0.7145], ["B", 0.7621, 0.9671, 0.692], ["O", 0.7417, 0.0739, 0.8652], ["B", 0.7961, 0.0563, 0.8896], ["B", 0.8458, 0.3378, 0.6554], ["B", 0.2155, 0.6133, 0.7009], ["O", 0.9705, 0.1694, 0.7503], ["O", 0.0302, 0.8772, 0.6893], ["O", 0.9885, 0.3379, 0.9238], ["O", 0.5227, 0.516, 0.8773], ["O", 0.4406, 0.7817, 0.9106], ["O", 0.321, 0.1282, 0.9624], ["B", 0.5681, 0.4137, 0.9485], ["B", 0.4344, 0.4757, 0.7123], ["O", 0.8183, 0.2682, 0.6304], ["Ta", 0.5699, 0.9074, 0.9371], ["O", 0.8498, 0.759, 0.8722], ["O", 0.522, 0.5781, 0.633], ["O", 0.6925, 0.6459, 0.9115], ["O", 0.2853, 0.6325, 0.9626], ["B", 0.9074, 0.8466, 0.9506], ["O", 0.3261, 0.2257, 0.7937], ["O", 0.0723, 0.4788, 0.8197], ["O", 0.5303, 0.1423, 0.6988], ["O", 0.1892, 0.8726, 0.9619], ["O", 0.3595, 0.0436, 0.7356], ["O", 0.9409, 0.546, 0.768], ["O", 0.9254, 0.794, 0.8029], ["O", 0.8179, 0.8819, 0.6887], ["O", 0.6636, 0.9622, 0.675], ["B", 0.3665, 0.2129, 0.8203], ["O", 0.3317, 0.3292, 0.7128], ["O", 0.0539, 0.0646, 0.781], ["O", 0.0009, 0.4596, 0.9626], ["O", 0.7469, 0.5124, 0.8322], ["O", 0.155, 0.8305, 0.6326], ["O", 0.64, 0.8282, 0.9609], ["O", 0.3982, 0.3081, 0.8409], ["B", 0.6479, 0.8181, 0.7565], ["O", 0.2665, 0.0469, 0.8723], ["B", 0.2311, 0.0338, 0.9006], ["B", 0.47, 0.5525, 0.6576], ["B", 0.4522, 0.0566, 0.677], ["Ta", 0.4777, 0.9626, 0.8165], ["O", 0.516, 0.0348, 0.6537], ["O", 0.8272, 0.2077, 0.9623], ["B", 0.7631, 0.1585, 0.8425], ["Ta", 0.0062, 0.8825, 0.7684], ["O", 0.9032, 0.7186, 0.7458], ["O", 0.2344, 0.3269, 0.6324], ["O", 0.9673, 0.9664, 0.7293], ["O", 0.1191, 0.4878, 0.7139], ["O", 0.4213, 0.5331, 0.6825], ["O", 0.8382, 0.6355, 0.635], ["O", 0.3879, 0.462, 0.8007], ["B", 0.3561, 0.0365, 0.8549], ["B", 0.9213, 0.3237, 0.949], ["O", 0.2986, 0.1434, 0.6314], ["B", 0.9452, 0.3625, 0.8165], ["O", 0.9192, 0.0539, 0.8897], ["O", 0.6124, 0.7252, 0.7786], ["O", 0.6104, 0.6766, 0.8274]]}, "definitions": "The barrier for holes is the channel's valence edge less the insulator's, and that for electrons is the insulator's conduction edge less the channel's. By our own rule, the glass's valence edge passes over one filled level for every 20 anions, which in oxides usually puts it 0.2 to 0.7 eV under the highest, and with nitrogen can put it further. Its conduction edge passes over up to as many empty levels that are spread over fewer than ten atoms.", "run_times": ["r²SCAN and HSE06 on the channel's crystal (4 atoms): 11 s on 16 vCPUs (Intel Xeon).", "melt, quench and vibrations of the glass with PET-MAD, 6 runs (119 atoms): 3,123 to 4,122 s each on 4 vCPUs (AMD EPYC).", "r²SCAN relaxation of the glass in the DFT code, 6 runs (119 atoms): 272 to 992 s each on 16 vCPUs (AMD EPYC, Intel Xeon).", "levels of the glass in the DFT code, once with HSE06 and twice with dielectric-dependent PBE0, 6 runs (119 atoms): 239 to 774 s each on 16 vCPUs (AMD EPYC, Intel Xeon).", "melt and quench of the insulator on the channel with PET-MAD, 10 runs (301 atoms): 1,010 to 2,274 s each on 16 vCPUs (AMD EPYC, Intel Xeon).", "r²SCAN relaxation of the stack in the DFT code, 10 runs (391 atoms): 358 to 926 s each on 16 vCPUs (AMD EPYC, Intel Xeon)."]}